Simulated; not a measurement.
{"subject": "Diffusion of one Ni adatom on Cu(111) under 1.5% of biaxial compression", "series": ["Adatoms on Cu(111) under 1.5% of biaxial compression, in which the adatom changes", "Ni adatoms on Cu(111), under strain, in which the biaxial strain changes"], "substrate": "The cell has Cu₆₄ and one adatom, in 9.92 × 9.92 Å at 60°, and is 21.7 Å high. It was cut from the fcc crystal (a = 3.561 Å in r²SCAN+rVV10), with close-packed rows along x, and its lowest 32 atoms are held. The clean slab was relaxed in each semilocal method, also from one random shake, which found nothing lower by over 0.02 eV. No other reconstruction was tried, whatever the real face does.", "method": {"r²SCAN+rVV10": "Plane-wave PAW in the DFT code, with a cutoff of 510 eV (the middle of a smooth one), 3 × 3 k-points centred on Γ, Gaussian smearing of 0.15 eV extrapolated to zero, and a dipole correction. Spin is collinear, with a free moment. Each site and saddle is converged to 0.03 eV/Å on DFT's own forces, and each saddle's DFT curvature along its path is negative or nearly zero, unless a doubt says otherwise. Forces had an SCF tolerance of 1e-6 eV an atom, which is looser than the default. Each energy had the default, and the program's search for lower electronic states.", "PBEsol": "Converged in the same way at its own lattice constant (+0.1%), with a cutoff of 420 eV. Its points began at r²SCAN+rVV10's, and it had no search of its own for other sites or paths.", "RPBE": "Converged in the same way at its own lattice constant (+3.2%), with a cutoff of 420 eV. Its points began at r²SCAN+rVV10's, and it had no search of its own for other sites or paths.", "search": "The learned potential PET-OMat-S v1.0.0, corrected to this case's 11 r²SCAN+rVV10 points, proposed the structures. From 6 unlike places it found 2 sites and traced 1 path between sites, and 4 exchanges with one surface atom, of which DFT followed the lowest if it came within about 0.6 eV of the hops. Every energy here is DFT's, but which sites a saddle joins, and the stability of each point in other directions, rest on that corrected potential. An exchange that DFT didn't follow can still end far below the adatom's lowest site.", "left_out": "The energies have no zero-point or thermal part, and no spin–orbit coupling. The cell is neutral, and the surface has no defects but those named."}, "known_errors": ["No measurement on a strained, capped, alloyed or partly covered metal was compared. Against 87 measured barriers on flat faces, mostly of metals, r²SCAN+rVV10's median error is 26% (0.08 eV), more often too high than too low, which misses our mark of 20%. Between cases that share an adatom or a substrate and differ by over 0.1 eV, it has the right order in 169 of 186 pairs, with a mean error of 47% of the mean difference. The measurements have errors too, and those of different laboratories sometimes differ severalfold. On the 67 that all three have, the median errors are 25% in r²SCAN+rVV10, 26% in PBEsol and 19% in RPBE.", "Against 26 measured adsorption energies of metal atoms, nearly all on metals, r²SCAN+rVV10's median error is 26% (0.53 eV; always guessing the measured median gives 15%), and it binds too strongly in 21. That misses our mark of 10%.", "A harder search from other starts, begun on another potential, was made for 24 random cases of this sort. It changed none of 31 barriers by over 0.03 eV, and 2 more had a value in only one of the searches. Rearranged structures are only met by chance, and it met one over 0.1 eV below the usual search's lowest in 1 of those cases. In one its lowest site was 1.6 eV (20%) higher.", "In 15 random cases on flat metals, two more layers with a finer k-mesh and more vacuum changed barriers by a mean of 0.01 eV (2% of their mean size) and at most 0.03 eV, and adsorption energies by a mean of 0.04 eV (1% or less of their mean size) and at most 0.14 eV. In 1 case the larger cell gave no barrier. In one more the two cells' lowest sites were unlike structures, 2.8 eV apart.", "In 11 random cases on flat metals, a wider cell changed barriers by a mean of 0.01 eV (3% of their mean size) and at most 0.07 eV, and adsorption energies by a mean of 0.04 eV (1% of their mean size) and at most 0.11 eV. In one more the two cells' lowest sites were unlike structures, 1.1 eV apart."], "meanings": "An adsorption energy is from the clean slab and the free atom, and is negative where the atom binds. A barrier for hopping is the highest saddle on the lowest route that was found from the adatom's lowest site to a copy of it, less that site's energy. A structure counts as rearranged, and not as a site, if an atom of the slab has left its place, or if the adatom lies over 2 Å below where it would touch the slab from above (by covalent radii).", "energies_eV": {"barrier for hopping, in the easiest direction": {"r²SCAN+rVV10": 0.047, "PBEsol": 0.043, "RPBE": 0.035}, "adsorption energy": {"r²SCAN+rVV10": -3.125, "PBEsol": -3.617, "RPBE": -2.565}}, "agreement_between_methods": ["The barrier for hopping spans 0.012 eV among these 3 methods, or 29% of their mean size.", "The adsorption energy spans 1.052 eV among these 3 methods, or 34% of their mean size.", "They agree on the sign of each energy that more than one of them gives."], "rates_per_second": {"about": "At 25, 100, 250 and 400 °C, for crossing one copy of that saddle from the site that its barrier counts from, by transition-state theory with no tunnelling or recrossing. Every method takes r²SCAN+rVV10's prefactors, which treat the adatom alone, on a held slab, as a quantum harmonic oscillator. The prefactors haven't been checked against measurements, and an error of 0.1 eV in a barrier changes a rate 49-fold at 25 °C and 5.6-fold at 400 °C.", "hopping, in the easiest direction": {"prefactor": "2.1e12, 2.1e12, 2.1e12, 2.1e12 (from vibrations of 2.8, 2.9 and 6.0 THz at the site, and 3.7 and 6.1 THz across the saddle)", "note": "The barrier is under 3 kT from 25 °C in r²SCAN+rVV10, PBEsol and RPBE. The motion is then no longer by separate hops, and the rate is only a scale.", "r²SCAN+rVV10": "3.4e11, 4.9e11, 7.5e11, 9.4e11", "PBEsol": "4.0e11, 5.6e11, 8.2e11, 1.0e12", "RPBE": "5.4e11, 7.1e11, 9.8e11, 1.2e12", "fastest_over_slowest": "1.6, 1.5, 1.3, 1.2"}}, "routes_in_r²SCAN+rVV10": {"barrier for hopping, in the easiest direction": "Routes of this height span the whole plane. On the corrected potential one of them has 2 moves, of 1.4 and 1.4 Å, and advances by (-1.2, -2.1) Å."}, "sites_and_saddles_in_r²SCAN+rVV10": {"lowest site": {"place": "an fcc hollow (above no atom of the second layer)", "nearest_neighbours_A": "2 Cu at 2.34, 1 Cu at 2.36", "height_over_the_clean_slab's_outermost_atom_A": 1.81, "most_displaced_atom_of_the_slab": "Cu, by 0.04 Å", "adatom's_Bader_charge_e": 0.12, "adatom's_Hirshfeld_moment_muB": 1.06, "cell's_moment_muB": 1.05, "change_in_the_work_function_eV": -0.51, "atoms_around_the_adatom_A": "Ni 0.00 0.00 0.00; Cu -0.03 1.45 -1.84; Cu 1.24 -0.75 -1.84; Cu -1.29 -0.75 -1.83; Cu 2.44 1.41 -1.78; Cu -2.50 1.41 -1.78; Cu -0.03 -2.87 -1.78; Cu 1.21 0.70 -3.88; Cu -1.27 0.70 -3.88; Cu -0.03 -1.45 -3.88; Cu 1.21 3.57 -1.81; Cu 3.70 -0.74 -1.81"}, "saddle of the hop": {"energy_over_the_lowest_site_eV": 0.047, "place": "a bridge", "nearest_neighbours_A": "1 Cu at 2.29, 1 Cu at 2.30, 1 Cu at 2.64", "height_over_the_clean_slab's_outermost_atom_A": 1.8, "most_displaced_atom_of_the_slab": "Cu, by 0.12 Å", "adatom's_Bader_charge_e": 0.12, "adatom's_Hirshfeld_moment_muB": 1.07, "cell's_moment_muB": 1.05, "change_in_the_work_function_eV": -0.48, "adatom's_rough_share_of_the_motion_along_the_path": 0.98, "atoms_around_the_adatom_A": "Ni 0.00 0.00 0.00; Cu 0.59 -1.16 -1.88; Cu -0.72 1.10 -1.88; Cu 1.74 1.02 -1.70; Cu -1.88 -1.07 -1.70; Cu 3.04 -1.11 -1.79; Cu 0.55 3.21 -1.79; Cu -0.69 -3.26 -1.79; Cu -3.18 1.05 -1.79; Cu 0.55 0.33 -3.89; Cu 1.80 -3.27 -1.81; Cu -1.94 3.21 -1.81"}, "other site 1": {"energy_over_the_lowest_site_eV": 0.013, "place": "an hcp hollow (above an atom of the second layer)", "nearest_neighbours_A": "2 Cu at 2.34, 1 Cu at 2.36", "height_over_the_clean_slab's_outermost_atom_A": 1.82, "most_displaced_atom_of_the_slab": "Cu, by 0.04 Å", "adatom's_Bader_charge_e": 0.13, "adatom's_Hirshfeld_moment_muB": 1.06, "cell's_moment_muB": 1.05, "change_in_the_work_function_eV": -0.51, "atoms_around_the_adatom_A": "Ni 0.00 0.00 0.00; Cu -1.27 0.69 -1.84; Cu 1.27 0.69 -1.84; Cu 0.00 -1.50 -1.83; Cu 0.00 2.81 -1.79; Cu -2.47 -1.47 -1.79; Cu 2.48 -1.47 -1.79; Cu 0.00 -0.04 -3.90; Cu -2.48 2.83 -1.82; Cu 2.49 2.83 -1.82"}}, "clean_surface": {"work_function_eV": {"r²SCAN+rVV10": 4.97, "PBEsol": 4.97, "RPBE": 4.64}, "top_layer's_d_band_centre_from_the_Fermi_level_eV": {"r²SCAN+rVV10": {"Cu": -2.69}}}, "free_atom": {"moment_muB": {"r²SCAN+rVV10": 2.0, "PBEsol": 2.0, "RPBE": 2.0}}, "notes_on_the_results": {"doubts": ["The methods give the adatom unlike spins at its lowest site, with 1.1 μB in r²SCAN+rVV10, 0.0 μB in PBEsol and 0.5 μB in RPBE."]}, "run_times": ["r²SCAN+rVV10 relaxation of a bulk metal in the DFT code (1 atoms): 8 s on 8 vCPUs (AMD EPYC).", "r²SCAN+rVV10 relaxation of a clean slab (64 atoms): 375 s on 16 vCPUs (AMD EPYC).", "search for sites and paths on the learned potential PET-OMat-S v1.0.0 (65 atoms): 169 s on 8 vCPUs (AMD EPYC).", "r²SCAN+rVV10 single points that steer the search in the DFT code, 3 runs (65 atoms): 351 to 483 s each on 16 vCPUs (AMD EPYC, AMD EPYC 9755).", "search for sites and paths on the learned potential PET-OMat-S v1.0.0, corrected to the DFT points so far, 2 runs (65 atoms): 97 to 110 s each on 8 vCPUs (AMD EPYC, Intel Xeon).", "r²SCAN+rVV10 points that settle a minimum, and its search for lower states, in the DFT code, 2 runs (65 atoms): 1,532 to 2,350 s each on 16 vCPUs (Intel Xeon).", "r²SCAN+rVV10 points that settle a saddle, and its search for lower states, in the DFT code (65 atoms): 11,087 s on 16 vCPUs (Intel Xeon).", "r²SCAN+rVV10 single point of a clean slab, with the search for lower states, in the DFT code (64 atoms): 448 s on 16 vCPUs (AMD EPYC).", "r²SCAN+rVV10 states of a free atom in the DFT code (1 atoms): 150 s on 8 vCPUs (AMD EPYC).", "r²SCAN+rVV10 single points for the adatom's vibrations in the DFT code, 2 runs (65 atoms): 756 to 995 s each on 16 vCPUs (AMD EPYC).", "PBEsol relaxation of a bulk metal in the DFT code (1 atoms): 7 s on 8 vCPUs (AMD EPYC).", "PBEsol relaxation of a clean slab, 2 runs (64 atoms): 14 to 215 s each on 16 vCPUs (AMD EPYC).", "PBEsol single point of a clean slab, with the search for lower states, in the DFT code (64 atoms): 183 s on 16 vCPUs (AMD EPYC).", "PBEsol states of a free atom in the DFT code (1 atoms): 58 s on 8 vCPUs (AMD EPYC).", "PBEsol points that settle a minimum, and its search for lower states, in the DFT code, 2 runs (65 atoms): 845 to 1,134 s each on 16 vCPUs (AMD EPYC, Intel Xeon).", "PBEsol points that settle a saddle, and its search for lower states, in the DFT code (65 atoms): 1,138 s on 16 vCPUs (Intel Xeon).", "RPBE relaxation of a bulk metal in the DFT code (1 atoms): 6 s on 8 vCPUs (AMD EPYC).", "RPBE relaxation of a clean slab, 2 runs (64 atoms): 24 to 195 s each on 16 vCPUs (AMD EPYC).", "RPBE single point of a clean slab, with the search for lower states, in the DFT code (64 atoms): 233 s on 16 vCPUs (AMD EPYC).", "RPBE states of a free atom in the DFT code (1 atoms): 18 s on 8 vCPUs (AMD EPYC).", "RPBE points that settle a minimum, and its search for lower states, in the DFT code, 2 runs (65 atoms): 501 to 504 s each on 16 vCPUs (Intel Xeon).", "RPBE points that settle a saddle, and its search for lower states, in the DFT code (65 atoms): 839 s on 16 vCPUs (AMD EPYC)."]}